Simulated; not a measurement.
{"formula": "Cu5O(PO4)3", "space_group": "P2_1/m", "property": "relaxed structure and formation energy", "method": {"name": "r²SCAN", "program": "dft", "known_error": "On oxides and halides in our tests, it missed measured formation enthalpies by 0.07 eV per atom and volumes by 1% on average. Its competing phases and elements may have used any of our builds. Put on one zero, their energies agreed within 0.13 meV per atom in nine of ten, but about one magnetic run in fifty ended in another state."}, "notes": ["A learned potential took the relaxation's first steps, and DFT finished it. No distortion of lower symmetry was looked for, except any that an order of spins or orbitals brings, so the crystal may be unstable against one.", "The hull is built from a list of measured and predicted phases of these elements, in the same method. Most of those were relaxed by a learned potential and then loosely by DFT, which in a few left the potential's cell as it was.", "In our tests the cohesive energies of 22 transition metals missed by 0.4 eV per atom on average, and a compound carries its elements' errors in proportion.", "The states at the Fermi level are averaged over about 0.1 eV.", "A label such as Cu1 counts that element's sites, in the structure's order.", "The formation energy is relative to fcc Cu, black P (measured enthalpies usually start from red P or else from white P, which lies higher) and O₂ molecules.", "Our list of phases has no other structure of this formula, so none was compared.", "The relaxed crystal is itself among the listed phases, one from the Materials Project.", "Without a U, r²SCAN can turn an insulating oxide or halide with moments into a metal.", "r²SCAN can give a metal moments that are too large, or that the real one lacks, and can choose the wrong order."], "caution": "Some of these results are doubtful; see the notes after them.", "values": {"formation_energy_eV_per_atom": -1.543, "energy_above_hull_meV_per_atom": 43, "cohesive_energy_eV_per_atom": 4.71, "band_gap_eV": 0.0, "states_at_fermi_level_per_eV_per_atom": 0.15, "unenhanced_sommerfeld_coefficient_mJ_per_K2_per_mol_of_atoms": 0.35, "density_g_per_cm3": 4.22, "volume_Å3_per_atom": 11.6, "magnetic_order": "ferrimagnetic", "kind_of_order_is_decided_in_this_method": false, "net_moment_μB_per_formula_unit": 0.0, "dimensions_of_bonding": 3, "is_polar": false, "nearest_neighbours_Å": {"P–O": 1.49, "Cu–O": 1.84}, "neighbours": {"Cu1 and Cu3": "5 O at 1.84 to 2.14 Å [distorted CuO₅ trigonal bipyramid]", "Cu2": "4 O at 1.87 Å [CuO₄ square]", "Cu4": "5 O (4 at 1.88 to 1.95 and 1 at 2.41 Å) [distorted CuO₅ square pyramid; 1 more O at 2.76 Å]", "P1, P2 and P3": "4 O at 1.49 to 1.59 Å", "O1, O4, O7 and O9": "1 P at 1.49 to 1.56 Å and 1 Cu at 1.84 to 1.87 Å (P–O–Cu 119 to 177°)", "O2, O5, O8 and O10": "1 P at 1.55 to 1.59 Å and 2 Cu at 1.92 to 2.14 Å", "O3": "4 Cu (2 at 1.88, 1 at 1.89 and 1 at 1.98 Å)", "O6": "1 P at 1.56 Å and 3 Cu (1 at 1.93 and 2 at 2.41 Å)"}, "shortest_distances_of_other_pairs_Å": {"Cu–Cu": 2.97}, "lowest_mixture_of_other_formulas": [{"formula": "Cu3(PO4)2", "space_group": "P-1", "share_of_atoms": 0.929, "formation_energy_eV_per_atom": -1.667, "structure_is_from": "the Materials Project"}, {"formula": "Cu3O4", "space_group": "P2_1/c", "share_of_atoms": 0.056, "formation_energy_eV_per_atom": -0.668, "structure_is_by_analogy": true}, {"formula": "O2", "space_group": "C2/m", "share_of_atoms": 0.016, "formation_energy_eV_per_atom": -0.028, "structure_is_from": "the Materials Project"}], "energy_above_that_mixture_meV_per_atom": 43}, "structure": {"cell": {"a": 8.064, "b": 6.129, "c": 9.862, "beta": 91.13}, "sites": [["Cu", "2e", 0.068, 0.25, 0.1137], ["Cu", "2e", 0.2743, 0.25, 0.5412], ["Cu", "2e", 0.3515, 0.25, 0.9228], ["Cu", "4f", 0.3573, 0.5019, 0.2189], ["P", "2e", 0.6377, 0.25, 0.5071], ["P", "2e", 0.6554, 0.25, 0.1127], ["P", "2e", 0.9943, 0.25, 0.7759], ["O", "2e", 0.0816, 0.25, 0.6433], ["O", "2e", 0.1147, 0.25, 0.9006], ["O", "2e", 0.3029, 0.25, 0.1192], ["O", "2e", 0.4644, 0.25, 0.4351], ["O", "2e", 0.5998, 0.25, 0.6651], ["O", "2e", 0.5861, 0.25, 0.9643], ["O", "2e", 0.8401, 0.25, 0.1087], ["O", "4f", 0.1187, 0.5444, 0.2115], ["O", "4f", 0.2581, 0.5528, 0.5281], ["O", "4f", 0.4073, 0.5416, 0.8136]], "relaxed_in": "r²SCAN", "before_relaxation": {"source": "a calculated one from the Materials Project", "space_group": "P2_1/m", "cell": {"a": 8.093, "b": 6.186, "c": 9.956, "beta": 92.14}, "sites": [["Cu", "2e", 0.0714, 0.25, 0.1128], ["Cu", "2e", 0.2715, 0.25, 0.5388], ["Cu", "2e", 0.3498, 0.25, 0.9217], ["Cu", "4f", 0.3643, 0.5015, 0.2215], ["P", "2e", 0.6323, 0.25, 0.5046], ["P", "2e", 0.6589, 0.25, 0.1121], ["P", "2e", 0.9893, 0.25, 0.7707], ["O", "2e", 0.0764, 0.25, 0.6395], ["O", "2e", 0.1102, 0.25, 0.8973], ["O", "2e", 0.306, 0.25, 0.1193], ["O", "2e", 0.4576, 0.25, 0.4291], ["O", "2e", 0.5892, 0.25, 0.6609], ["O", "2e", 0.589, 0.25, 0.9637], ["O", "2e", 0.8446, 0.25, 0.1128], ["O", "4f", 0.1245, 0.544, 0.218], ["O", "4f", 0.2619, 0.5549, 0.53], ["O", "4f", 0.4023, 0.5423, 0.8141]]}}, "notes_on_the_results": {"notes": ["Through its 5 O, Cu1 shares edges with 3 Cu, and corners with 4 P. Through its 4 O, Cu2 shares corners with 4 P. Through their 5 O, Cu3 and Cu4 each share edges with 3 Cu, and corners with 2 Cu (Cu–O–Cu 111 to 118°) and 4 P. Through its 4 O, P1 shares corners with 5 Cu. Through its 4 O, P2 shares corners with 8 Cu. Through its 4 O, P3 shares corners with 7 Cu.", "The magnetic order is undecided, since the lowest states are too close to rank with confidence.", "Its Fermi level lies about 0.3 eV below a gap of about 0.5 eV, with 2 holes between them for every 42 atoms."]}, "run_times": {"relaxation_and_ground_state": ["The learned potential PET-MAD, first guess at the structure, which DFT may not use (42 atoms): 15 s on 4 vCPUs (AMD EPYC).", "r²SCAN single point, 75 runs: from 12 s (42 atoms, 48 k-points, light settings) to 4.5 min (42 atoms, 200 k-points, spin-polarised) on 16 vCPUs (AMD EPYC), summing to 51 min.", "r²SCAN relaxation, 4 runs (spin-polarised): from 75 s (42 atoms, 80 k-points, 6 steps) to 3.4 min (42 atoms, 80 k-points, 7 steps) on 16 vCPUs (AMD EPYC), summing to 7.8 min.", "r²SCAN single point with band energies, 2 runs (42 atoms, 200 k-points, spin-polarised): 1.8 min (bands at 36 k-points) and 3.0 min (bands at 160 k-points) on 16 vCPUs (AMD EPYC).", "Together these used 17 vCPU-hours."]}}